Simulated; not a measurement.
{"formula": "Tl2SnGeI6", "space_group": "P4mm", "property": "relaxed structure and formation energy", "method": {"name": "r²SCAN+rVV10", "program": "our DFT code"}, "notes": ["A learned potential took the relaxation's first steps, and DFT finished it. No distortion of lower symmetry was looked for, except any that an order of spins or orbitals brings, so the crystal may be unstable against one.", "The values with spin–orbit coupling rest on a further run, with no atom moved. All the others leave it out. In our tests on six compounds, our DFT code and VASP differed by 0.01 eV per atom on average in the coupling's effect on the formation energy.", "The hull is built from a list of measured and predicted phases of these elements, in the same method. Most of those were relaxed by a learned potential and then loosely by DFT, which in a few left the potential's cell as it was.", "Without spin–orbit coupling, which lowers free atoms of Tl, Pb, Bi and Po, the cohesive energy is too high.", "A label such as I1 counts that element's sites, in the structure's order.", "Our list of phases has no other structure of this formula, so none was compared.", "Its two gaps alone don't show whether spin–orbit coupling has inverted the bands.", "Without spin–orbit coupling, the gap in r²SCAN+rVV10 of a halide of Tl or Pb is typically about 10% too narrow.", "With spin–orbit coupling a gap in r²SCAN+rVV10 is usually too narrow, unless the bands are inverted, so it needn't be nearer the real one than the gap without."], "caution": "Some of these results are doubtful; see the notes after them.", "values": {"formation_energy_eV_per_atom": -0.457, "energy_above_hull_meV_per_atom": 90, "cohesive_energy_eV_per_atom": 2.55, "band_gap_eV": 0.62, "gap_is_direct": true, "least_direct_gap_eV": 0.62, "density_g_per_cm3": 5.15, "volume_Å3_per_atom": 43.9, "magnetic_order": "none", "formation_energy_with_spin_orbit_eV_per_atom": -0.409, "band_gap_with_spin_orbit_eV": 0.39, "least_direct_gap_with_spin_orbit_eV": 0.39, "dimensions_of_bonding": 3, "is_polar": true, "nearest_neighbours_Å": {"Ge–I": 2.68, "Sn–I": 2.94, "Tl–I": 3.55}, "neighbours": {"Tl": "4 I at 3.55 Å [TlI₄, all to one side, with angles of 71, 75 and 114°]", "Sn": "6 I (1 at 2.94, 4 at 3.07 and 1 at 3.22 Å) [SnI₆ octahedron, angles 85 to 95°]", "Ge": "6 I (1 at 2.68, 4 at 2.94 and 1 at 3.47 Å)", "I1": "2 Sn at 2.94 and 3.22 Å (180° apart)", "I2": "2 Ge at 2.68 and 3.47 Å (180° apart)", "I3": "1 Ge at 2.94 Å, 1 Sn at 3.07 Å (Ge–I–Sn 167°) and 2 Tl at 3.55 Å"}, "lowest_mixture_of_other_formulas": [{"formula": "TlSnI3", "space_group": "Cmcm", "share_of_atoms": 0.5, "formation_energy_eV_per_atom": -0.613, "structure_is_from": "the Materials Project"}, {"formula": "Tl4GeI6", "space_group": "P4/mnc", "share_of_atoms": 0.275, "formation_energy_eV_per_atom": -0.622, "structure_is_from": "the Materials Project"}, {"formula": "GeI2", "space_group": "R-3m", "share_of_atoms": 0.225, "formation_energy_eV_per_atom": -0.307, "structure_is_from": "the Materials Project"}], "energy_above_that_mixture_meV_per_atom": 90}, "structure": {"cell": {"a": 8.447, "c": 6.153}, "sites": [["Tl", "2c", 0.5, 0, 0], ["Sn", "1a", 0, 0, 0.3587], ["Ge", "1b", 0.5, 0.5, 0.3787], ["I", "1a", 0, 0, 0.8361], ["I", "1b", 0.5, 0.5, 0.8148], ["I", "4d", 0.2562, 0.2562, 0.3125]], "relaxed_in": "r²SCAN+rVV10", "before_relaxation": {"source": "a calculated one from the Alexandria database", "space_group": "P4mm", "cell": {"a": 8.632, "c": 6.403}, "sites": [["Tl", "2c", 0.5, 0, 0], ["Sn", "1a", 0, 0, 0.3426], ["Ge", "1b", 0.5, 0.5, 0.3544], ["I", "1a", 0, 0, 0.8018], ["I", "1b", 0.5, 0.5, 0.7743], ["I", "4d", 0.2563, 0.2563, 0.2804]]}}, "notes_on_the_results": {"notes": ["With a gap as narrow as this crystal's, r²SCAN+rVV10 can put the wrong valley lowest, as it does in Ge.", "Through its 4 I, Tl shares edges with 2 Sn and 2 Ge, and corners with 4 Tl (Tl–I–Tl 114°). Through its 6 I, Sn shares edges with 4 Tl, and corners with 2 Sn (Sn–I–Sn 180°) and 4 Ge. Through its 6 I, Ge shares edges with 4 Tl, and corners with 4 Sn and 2 Ge (Ge–I–Ge 180°).", "The formation energy is relative to hcp Tl, grey Sn, diamond Ge and solid I₂.", "No moments survive from a start with parallel spins.", "The band gap is direct, at Z."], "on_the_method": {"known_error": "On compounds with a large volume per atom in our tests, it missed measured formation enthalpies by 0.06 eV per atom and volumes by 1.7% on average. Its competing phases and elements may have used any of our builds. Put on one zero, their energies agreed within 0.13 meV per atom in nine of ten, but about one magnetic run in fifty ended in another state."}}, "run_times": {"relaxation_and_ground_state": ["The learned potential PET-MAD, first guess at the structure, which DFT may not use (10 atoms): 10 s on 4 vCPUs (Intel Xeon).", "Our DFT code, r²SCAN+rVV10 single point, 2 runs (10 atoms): 11 s (16 k-points) and 35 s (24 k-points, spin-polarised) on 4 vCPUs (Intel Xeon).", "Our DFT code, r²SCAN+rVV10 relaxation (10 atoms, 24 k-points, 8 steps): 43 s on 4 vCPUs (Intel Xeon).", "Our DFT code, r²SCAN+rVV10 relaxation (10 atoms, 96 k-points, 6 steps): 20 s on 16 vCPUs (Intel Xeon).", "Our DFT code, r²SCAN+rVV10 single point with band energies (10 atoms, 24 k-points, bands at 60 k-points): 22 s on 16 vCPUs (Intel Xeon).", "Our DFT code, r²SCAN+rVV10 single point with band energies (10 atoms, 24 k-points, bands at 21 k-points): 33 s on 4 vCPUs (Intel Xeon).", "Our DFT code, r²SCAN+rVV10+SOC single point with band energies, 2 runs (10 atoms, 16 k-points): 11 s (bands at 9 k-points) and 22 s (with a search for the band edges over many further k-points) on 16 vCPUs (Intel Xeon).", "Together these used 29 vCPU-minutes."]}}